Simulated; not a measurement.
{"material": "amorphous Zr₅₇Si₂₆Hf₁₇ oxide", "nominal_atomic_percent": {"Hf": 5.67, "O": 66.67, "Si": 8.67, "Zr": 19.0}, "how_its_cells_were_made": "The learned potential PET-MAD-S 1.6 cooled 6 melts of about 100 atoms (starting temperature 3900 to 4500 K) at 87 to 98 K/ps, with its pressure corrected to DFT's, to 45% of their starting temperature, and then to 300 K in a few ps. VASP, in r²SCAN+rVV10 without spin, then relaxed each glass's atoms and volume at 0 K. Springs kept the hot anions from pairing. So fast a quench leaves more disorder than a real glass has, and the composition may really crystallise or unmix.", "cell": "Number 5 of 6. One cell's values scatter about the glass's.", "atoms_in_the_cell": {"Hf": 5, "O": 66, "Si": 9, "Zr": 19}, "structure": {"method": "A learned potential's quench, last relaxed in r²SCAN+rVV10 by our DFT code.", "cubic_cell_side_angstrom": 10.999, "positions_angstrom": {"Hf": [[9.04, 2.07, 1.31], [1.41, 6.88, 1.7], [8.89, 10.07, 0.2], [0.52, 1.31, 5.75], [1.05, 10.66, 0.83]], "O": [[3.74, 4.12, 0.69], [0.08, 6.5, 3.2], [5.19, 10.93, 2.75], [9.13, 3.29, 7.36], [10.82, 2.8, 2.0], [8.4, 6.36, 3.06], [4.92, 7.99, 9.26], [2.82, 10.62, 2.0], [10.19, 9.25, 7.34], [1.02, 3.73, 9.54], [2.05, 8.27, 8.04], [10.09, 2.35, 10.54], [9.76, 8.34, 10.03], [0.99, 0.43, 3.69], [6.1, 2.85, 10.83], [6.88, 0.47, 4.61], [1.78, 9.23, 10.58], [1.48, 2.13, 7.48], [4.51, 0.16, 9.12], [1.64, 1.24, 10.82], [7.82, 6.66, 10.74], [8.9, 8.29, 1.33], [7.15, 1.77, 2.29], [1.34, 4.74, 1.64], [2.09, 10.9, 5.94], [2.65, 6.54, 0.09], [3.05, 7.31, 2.65], [10.09, 0.12, 1.6], [4.58, 0.94, 5.71], [4.72, 1.01, 0.58], [7.78, 10.34, 6.87], [1.01, 8.72, 4.87], [10.73, 2.93, 4.79], [3.12, 2.19, 2.62], [10.58, 10.69, 10.1], [8.05, 0.88, 10.97], [8.79, 4.05, 0.76], [7.39, 4.39, 8.98], [9.94, 10.9, 5.23], [5.26, 3.37, 3.86], [4.47, 9.44, 0.36], [7.81, 3.99, 4.0], [5.33, 5.97, 10.89], [6.26, 4.47, 1.89], [3.6, 5.02, 9.19], [3.85, 9.47, 4.53], [3.3, 6.98, 5.42], [4.19, 9.73, 7.14], [1.77, 10.78, 8.54], [7.05, 9.67, 10.4], [1.54, 5.34, 6.76], [2.16, 4.91, 4.14], [3.82, 4.58, 6.18], [7.71, 10.19, 2.38], [6.36, 8.66, 4.69], [4.03, 2.61, 7.72], [5.86, 7.9, 2.04], [9.37, 8.29, 4.24], [10.22, 0.81, 7.46], [2.29, 2.24, 4.96], [9.66, 5.81, 5.35], [6.8, 3.54, 6.47], [10.54, 6.23, 0.33], [5.78, 5.96, 4.08], [7.02, 1.79, 8.39], [0.61, 8.87, 1.94]], "Si": [[6.39, 4.58, 3.5], [6.8, 0.38, 3.02], [7.59, 3.22, 7.9], [9.72, 6.66, 3.98], [2.62, 5.49, 5.55], [9.4, 10.53, 6.76], [9.3, 7.23, 0.12], [3.77, 5.45, 10.73], [4.3, 10.67, 1.36]], "Zr": [[2.42, 4.03, 8.02], [10.98, 4.14, 0.29], [2.54, 8.81, 6.09], [6.23, 0.97, 10.01], [0.42, 1.55, 9.26], [3.5, 9.3, 9.33], [1.45, 3.29, 3.23], [10.84, 9.65, 3.68], [3.29, 0.75, 7.51], [4.85, 2.87, 1.64], [0.39, 9.11, 8.92], [3.05, 0.5, 4.03], [4.97, 3.0, 5.88], [6.0, 10.2, 5.9], [7.05, 4.67, 10.9], [7.57, 8.18, 3.07], [5.98, 7.98, 10.89], [9.11, 3.95, 5.46], [4.57, 7.6, 3.75]]}}, "density": {"method": "The volume that VASP's r²SCAN+rVV10 gave after the learned potential's quench.", "known_error": "It was 4% from the measured density (root mean square) in 45 oxide glasses and dense films.", "g_per_cm3": 4.91}, "thermal_conductivity": {"method": "Calculated by the harmonic theory of Allen and Feldman, in r²SCAN+rVV10 without spin, by our plane-wave PAW DFT code. That relaxed the cell's atoms again at its volume, to 0.003 eV/Å, and found its force constants by perturbation theory, at 500 eV and Γ. They were interpolated to 4×4×4 wavevectors, with the long-ranged forces of the Born charges. A mode's diffusivity sums its couplings to the others by the heat flux, and we gave that sum's delta function a Gaussian's standard deviation of 1.2 meV, which is four spacings of the lower half of the modes. The modes have Bose–Einstein statistics, and the structure is frozen at every temperature. Anharmonicity, the long free paths of sound waves, any electrons' heat and a film's interfaces are left out.", "known_error": "It usually reads low, and it failed its check on films. For about 55 bulk oxide glasses at room temperature, it gave a median 0.8 of the measured value, and 0.65 to 1.1 for eight in ten. About a quarter of those were measured as diffusivities, which we multiplied by our own heat capacities. For 19 oxide and nitride films the median was 0.8 too, but that range was 0.5 to 1.6, and it predicted the changes between one laboratory's films no better than assuming none. In–Zn and In–Ga–Zn oxides read 0.45 to 0.75, and no oxide of Hf or Zr could be checked. Other temperatures are nearly unchecked, and the cold values can be much lower still, as Si₃N₄'s was at 100 K.", "at_300_k_w_per_m_k": 0.745, "along_x_y_and_z_at_300_k_w_per_m_k": [0.769, 0.712, 0.754], "by_temperature_w_per_m_k": {"100 K": 0.364, "150 K": 0.508, "200 K": 0.613, "250 K": 0.689, "300 K": 0.745, "400 K": 0.816, "500 K": 0.857, "600 K": 0.883}}, "dielectric_response": {"method": "Perturbation theory in r²SCAN+rVV10 by our DFT code, on a shifted 2×2×2 mesh, with the ions' part from the harmonic modes at Γ. One soft mode can dominate that part in a cell.", "known_error": "These weren't themselves checked against measurements. In 356 oxide cells both constants were a median 2% above those of a method in VASP, whose static constant erred by about 25% against measured oxides. That one was 1.6 to 1.8 times too high for five of nine films with much La or Zr, and only 0.4 to 0.6 of the four highest measured constants, those of Nb₂O₅, SrTa₂O₆, LaLuO₃ and a bismuth borate.", "electronic_dielectric_constant": 3.7, "static_dielectric_constant": 13.8, "mean_born_charges_e": {"Hf": 4.85, "O": -2.25, "Si": 3.59, "Zr": 4.85}}, "run_times": ["r²SCAN+rVV10 relaxation, perturbation theory with a field and Allen–Feldman sums in our DFT code (99 atoms): 572 s on 16 vCPUs (AMD EPYC)."]}